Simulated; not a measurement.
{"formula": "Hf2ZrNiPt2Al3", "space_group": "Amm2", "property": "orbital make-up of the electronic states", "method": {"name": "r²SCAN, with Löwdin's projections of the states", "program": "our DFT code", "known_error": "In our tests on 61 crystals, our DFT code and VASP agreed within 0.05 eV on a centre and 1 point on a share nine times in ten, but another choice of orbitals often changes a share by 10 to 60% of itself, and typically moves a centre by 0.1 eV, or by 0.3 for an early metal's d and 0.7 for a metal's p."}, "notes": ["Our DFT code projects the states on free atoms' orbitals, made orthogonal by Löwdin's method, and our own script averages over energy, so counts and shares are approximate.", "A shell's centre is the mean energy of the middle 80% of its filled states, over all its element's atoms, and its marks are the means around their 10% and 90% points. Its count includes its share of the bonds, so a formally empty shell has one too.", "Energies are from the Fermi level, and states are counted down to −12 eV, or −17 for Hf 5d, Zr 4d and Al 3p. A shell may have gaps between its marks, so its centre is a mean and needn't be a level. Weight in a distant band can pull a mark far out, and the centre too.", "Densities of states are of both spins, and are converged to about 5%, except beside narrow peaks and in dips. Those at the Fermi level are averaged over about 0.1 eV, so beside a steep edge they take in its tail.", "The rest of the states lies in shells that aren't named, such as most elements' outer s, or in no orbital, as between the atoms. Most metals' empty p shells aren't projected on, so their neighbours' counts and shares take in part of that weight.", "These states are calculated without spin–orbit coupling, which would split Hf 5d and Pt 5d."], "structure": {"cell": {"a": 3.528, "b": 12.241, "c": 7.036}, "sites": [["Hf", "4d", 0, 0.1989, 0], ["Zr", "2a", 0, 0, 0.4024], ["Ni", "2a", 0, 0, 0.8035], ["Pt", "4e", 0.5, 0.1683, 0.3003], ["Al", "2b", 0.5, 0, 0.0454], ["Al", "4e", 0.5, 0.1217, 0.6797]], "relaxed_in": "r²SCAN", "starting_structure": "a calculated one from the Open Quantum Materials Database"}, "values": {"filled_shells": {"Hf 5d": {"electrons_per_atom": 3.0, "centre_eV": -3.03, "lower_mark_eV": -6.1, "upper_mark_eV": -0.6}, "Zr 4d": {"electrons_per_atom": 3.0, "centre_eV": -2.78, "lower_mark_eV": -5.8, "upper_mark_eV": -0.5}, "Ni 3d": {"electrons_per_atom": 8.9, "centre_eV": -2.52, "lower_mark_eV": -3.5, "upper_mark_eV": -1.4}, "Pt 5d": {"electrons_per_atom": 8.8, "centre_eV": -4.45, "lower_mark_eV": -5.6, "upper_mark_eV": -2.8}, "Al 3p": {"electrons_per_atom": 2.4, "centre_eV": -3.35, "lower_mark_eV": -6.9, "upper_mark_eV": -0.7}}, "states_at_the_fermi_level_per_eV_per_atom": 0.21, "mean_states_per_eV_per_atom_in_ranges_from_the_fermi_level": {"−1.5 to 0 eV": 0.57, "−0.3 to 0 eV": 0.33, "0 to 0.3 eV": 0.27, "0 to 1.5 eV": 0.58}, "shares_at_the_fermi_level_percent": {"Hf 5d": 29, "Zr 4d": 18, "Al 3p": 17, "Pt 5d": 13, "Ni 3d": 8, "the rest": 15}, "states_at_the_fermi_level_per_eV_per_atom_of_its_element": {"Hf 5d": 0.27, "Zr 4d": 0.35, "Ni 3d": 0.15, "Pt 5d": 0.12, "Al 3p": 0.11}}, "ground_state": {"method": "r²SCAN", "program": "our DFT code", "energy_above_hull_meV_per_atom": 3, "magnetic_order": "none"}, "notes_on_the_results": {"notes": ["Within 1.5 eV of the Fermi level the density of states, per eV and atom and averaged over about 0.1 eV, is highest (1.06) at +1.00 eV. It stays above half of that from +0.58 to +1.28 eV. Within 1.5 eV of the Fermi level it is lowest (0.21) at the Fermi level."]}, "run_times": {"this_property": ["Our DFT code, r²SCAN single point with density of states (9 atoms, 360 k-points, 2,299-point k-mesh for the density of states): 56 s on 16 vCPUs (AMD EPYC)."]}}